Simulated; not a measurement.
{"material": "amorphous Ge₃₄Sb₃₀Te₃₆", "family": "selector and phase-change alloys", "design": {"base": "Ge", "second": "Te", "second_percent": 36, "third": "Sb", "third_percent": 30, "fourth": null, "fourth_percent": 0}, "nominal_atomic_percent": {"Ge": 34.0, "Sb": 30.0, "Te": 36.0}, "method": "One cell of this glass, which learned potentials quenched from the melt and DFT then relaxed. One cell's values scatter about the glass's. The melts were cooled under a load, which was chosen to bring six trial glasses near their measured densities. So fast a quench leaves more disorder than a real glass has, and the composition may really crystallise or unmix. VASP then calculated the cells in r²SCAN+rVV10 at one k-point, without spin. A cell counts as relaxed if no force is over 0.15 eV/Å. A learned potential proposes how the ions follow a strain or a field, and directions in which it slides are pinned. That can leave one cell's modulus a fifth too high. The moduli are Voigt's averages, an upper bound. Neighbours are counted within 0.4 Å of the sum of their covalent radii but not across four-membered rings, and their means are over the atoms. The mean bond length averages each kind of bond's median. The formation energy is from the elements' crystals and molecules, whose runs had their own cutoff and k-meshes, with no correction. The electrons' responses are plain r²SCAN's. The spectrum is of independent electrons on a finer mesh, with the empty bands raised by HSE06's shift. Tauc's line is fitted where α is 100,000 to 400,000 per cm. The index is at 1550 nm, from that spectrum alone. The index leaves out the defects' absorption, below the Tauc gap or under 0.25 eV in r²SCAN. A nearly gapless cell's index can be a fifth from the others'.", "check_against_measurements": {"summary": "Against measurements on chalcogenide films and glasses, this method's mean error, and its root-mean-square error in a change, were: density 3% low and 4% (32 cases, and 1 with no value); Young's modulus 14% low and 20% (32 cases); index 7% high and 11% (18 cases); dielectric constant κ 4% high and 24% (8 cases, and 2 with no value); Tauc gap 22% low and 29% (27 cases). Over amorphous materials of all sorts, they were 1% high and 2% for 50 bond lengths, and 1% high and 13% for 53 coordination numbers. Between like materials the Tauc gap did no better than predicting no change. There were too few cases to judge dielectric constant κ. No formation energy or thermal conductivity was compared.", "properties": {"density": {"bar": "met", "least_change_taken_as_resolved": "10%"}, "Young's modulus": {"bar": "missed, with an error in a change of 20%, against a bar of 13% and 44% for predicting no change", "least_change_taken_as_resolved": "22%"}, "refractive index": {"bar": "missed, with an error in a change of 11%, against a bar of 3.5% and 22% for predicting no change", "least_change_taken_as_resolved": "13%"}, "mean bond length": {"bar": "missed, with an error in a change of 2.7% among films, against a bar of 2% and 22% for predicting no change", "least_change_taken_as_resolved": "4%"}, "mean coordination number": {"bar": "missed, with an error in a change of 13% (15% among films), against a bar of 10% and 69% for predicting no change", "least_change_taken_as_resolved": "17%"}}, "failed": {"Tauc gap, between like materials": "an error in a change of 29%, against a bar of 9% and 24% for predicting no change"}}, "atoms_in_the_cell": {"Ge": 34, "Sb": 30, "Te": 36}, "density_g_per_cm3": 5.716, "youngs_modulus_gpa": 32.271, "mean_coordination": 3.1, "mean_bond_length_angstrom": 2.742, "formation_energy_ev_per_atom": 0.081, "refractive_index": 5.407, "tauc_gap_ev": 0.23, "bulk_modulus_gpa": 24.337, "shear_modulus_gpa": 12.616, "hse06_gap_between_levels_at_gamma_ev": 0.624, "failures": ["It gave no response to a field. Its ε∞ was very uneven or far too large, as a level in the gap can make it, and is left out."], "structure_from_the_learned_potential": {"cubic_cell_side_angstrom": 14.596, "positions_angstrom": {"Ge": [[11.709, 7.354, 5.768], [6.116, 1.908, 2.688], [7.199, 5.963, 7.524], [12.746, 11.549, 1.373], [13.44, 13.309, 12.673], [9.214, 6.389, 8.911], [3.218, 6.86, 9.356], [7.804, 13.492, 3.02], [6.939, 14.054, 9.2], [12.739, 12.617, 6.768], [11.329, 1.013, 9.738], [0.353, 8.75, 3.643], [5.251, 3.872, 1.5], [12.177, 7.98, 0.911], [6.178, 8.979, 3.767], [1.633, 12.406, 8.793], [7.229, 9.854, 8.309], [4.407, 8.987, 12.553], [13.222, 14.044, 10.36], [1.255, 2.242, 4.311], [5.109, 2.067, 11.316], [6.187, 9.976, 1.436], [5.718, 11.708, 9.284], [3.451, 10.764, 8.516], [6.425, 2.536, 5.057], [10.72, 9.716, 9.753], [11.174, 7.776, 8.174], [8.024, 6.188, 0.769], [1.741, 4.575, 3.507], [14.136, 0.503, 14.17], [0.009, 13.241, 5.209], [4.966, 14.393, 2.193], [12.877, 5.772, 1.705], [14.503, 6.228, 3.497]], "Sb": [[5.47, 13.199, 14.284], [4.275, 3.142, 6.553], [1.405, 2.311, 6.994], [13.668, 11.72, 9.118], [8.076, 4.779, 5.302], [1.442, 6.014, 7.205], [1.654, 11.578, 3.797], [10.134, 1.178, 4.616], [0.738, 6.848, 13.015], [3.148, 10.025, 5.831], [2.683, 13.405, 11.029], [5.95, 4.008, 8.799], [2.565, 4.015, 1.009], [12.569, 9.215, 11.639], [0.554, 13.841, 1.645], [13.946, 4.587, 14.182], [2.628, 1.168, 2.176], [0.869, 0.902, 10.213], [11.746, 4.472, 11.767], [4.178, 4.823, 12.608], [12.617, 9.645, 4.727], [1.055, 2.195, 12.771], [3.543, 5.687, 5.189], [9.73, 6.797, 3.991], [8.908, 4.689, 10.954], [13.694, 0.691, 3.685], [3.987, 13.329, 4.435], [8.532, 2.514, 9.065], [10.036, 12.421, 6.707], [1.942, 14.122, 6.798]], "Te": [[0.696, 8.71, 6.635], [14.403, 9.341, 0.762], [6.776, 4.126, 13.967], [6.07, 11.03, 11.755], [2.334, 9.184, 10.331], [6.851, 8.314, 14.119], [10.139, 3.882, 7.083], [7.906, 11.942, 0.725], [10.619, 2.052, 12.847], [1.681, 5.146, 10.88], [3.136, 6.827, 0.022], [4.484, 0.625, 9.06], [7.731, 0.502, 6.026], [3.592, 1.042, 13.406], [0.992, 11.849, 12.798], [5.955, 11.398, 5.074], [8.534, 1.355, 1.905], [13.399, 5.291, 5.686], [3.873, 11.026, 0.634], [11.486, 11.87, 13.595], [10.776, 7.797, 13.335], [9.027, 9.759, 6.321], [8.401, 8.565, 10.391], [13.117, 6.994, 9.803], [5.596, 8.006, 7.268], [10.81, 4.538, 2.663], [12.079, 0.603, 7.071], [3.577, 8.494, 3.334], [7.243, 0.479, 11.751], [5.418, 6.794, 11.005], [10.819, 9.73, 2.425], [10.475, 13.093, 3.617], [6.235, 5.911, 2.85], [12.105, 1.768, 0.57], [9.954, 12.208, 9.638], [12.936, 3.171, 9.584]]}}, "structure_relaxed_by_dft": {"cubic_cell_side_angstrom": 14.601, "positions_angstrom": {"Ge": [[11.733, 7.352, 5.733], [6.117, 1.956, 2.779], [7.224, 5.909, 7.401], [12.793, 11.484, 1.31], [13.326, 13.304, 12.641], [9.156, 6.375, 8.917], [3.279, 6.794, 9.308], [7.874, 13.441, 3.08], [7.505, 14.574, 9.824], [12.727, 12.492, 6.737], [11.289, 0.955, 9.703], [0.469, 8.717, 3.451], [5.339, 3.93, 1.509], [12.168, 7.94, 0.895], [6.283, 8.979, 3.725], [1.559, 12.367, 8.762], [7.271, 9.846, 8.233], [4.385, 9.083, 12.327], [13.228, 14.04, 10.302], [1.258, 2.211, 4.326], [4.878, 2.139, 11.314], [6.189, 10.057, 1.415], [5.713, 11.902, 8.896], [3.421, 10.77, 8.466], [6.284, 2.601, 5.184], [10.731, 9.623, 9.748], [11.146, 7.698, 8.141], [8.009, 6.451, 1.002], [1.778, 4.526, 3.496], [14.009, 0.469, 14.186], [0.015, 13.254, 5.229], [4.865, 14.506, 2.24], [12.892, 5.715, 1.647], [14.559, 6.197, 3.405]], "Sb": [[5.46, 13.349, 14.397], [4.046, 2.98, 6.695], [1.101, 2.283, 7.043], [13.627, 11.635, 9.121], [8.123, 4.722, 5.161], [1.298, 5.946, 7.208], [1.792, 11.728, 3.8], [10.075, 1.212, 4.711], [0.774, 6.828, 13.0], [3.104, 10.032, 5.795], [2.637, 13.318, 11.092], [5.85, 4.054, 8.762], [2.665, 4.038, 0.995], [12.657, 9.079, 11.583], [0.505, 13.8, 1.62], [13.983, 4.546, 14.134], [2.541, 1.207, 2.112], [0.924, 0.841, 10.207], [11.806, 4.539, 11.815], [4.295, 4.816, 12.618], [12.816, 9.574, 4.669], [0.945, 2.138, 12.774], [3.485, 5.514, 5.317], [9.773, 6.828, 3.946], [8.907, 4.621, 10.925], [13.696, 0.708, 3.693], [4.112, 13.417, 4.577], [8.378, 2.582, 8.952], [10.027, 12.318, 6.641], [1.899, 14.168, 6.833]], "Te": [[0.672, 8.707, 6.656], [14.448, 9.236, 0.69], [6.973, 4.384, 14.082], [5.92, 11.187, 11.442], [2.34, 9.119, 10.276], [6.835, 8.377, 14.107], [10.134, 3.79, 7.009], [7.896, 12.006, 0.693], [10.617, 2.21, 12.993], [1.792, 5.059, 10.907], [3.135, 6.9, 0.014], [4.874, 0.341, 9.19], [7.631, 0.486, 6.041], [3.48, 1.009, 13.391], [0.905, 11.878, 12.862], [5.979, 11.356, 5.109], [8.501, 1.308, 1.954], [13.404, 5.276, 5.612], [3.889, 11.1, 0.624], [11.436, 11.796, 13.594], [10.833, 7.671, 13.271], [9.083, 9.614, 6.25], [8.37, 8.543, 10.377], [13.232, 6.975, 9.669], [5.607, 7.952, 7.283], [10.803, 4.514, 2.628], [12.014, 0.504, 7.052], [3.651, 8.425, 3.427], [7.214, 1.169, 12.199], [5.468, 6.808, 10.996], [10.87, 9.762, 2.422], [10.531, 13.109, 3.642], [6.107, 6.03, 2.948], [12.038, 1.7, 0.746], [9.938, 12.083, 9.605], [12.969, 3.099, 9.642]]}}, "run_times": ["melt and quench on a learned NEP in LAMMPS, and an anneal on PET-MAD-S 1.6, 6 runs (100 atoms): 895 to 1,491 s each on 4 vCPUs (AMD EPYC).", "r²SCAN+rVV10 relaxation in VASP, 6 runs (100 atoms): 461 to 1,887 s each on 16 vCPUs (AMD EPYC, Intel Xeon).", "r²SCAN response to a field in VASP, 2 runs (100 atoms): 1,739 to 1,795 s each on 16 vCPUs (AMD EPYC, Intel Xeon).", "r²SCAN+rVV10 force constants in VASP, 2 runs (100 atoms): 313 to 466 s each on 16 vCPUs (AMD EPYC).", "r²SCAN+rVV10 elastic constants in VASP, 6 runs (100 atoms): 513 to 1,128 s each on 16 vCPUs (AMD EPYC, Intel Xeon).", "HSE06 levels in VASP, 4 runs (100 atoms): 131 to 188 s each on 16 vCPUs (AMD EPYC).", "r²SCAN optical spectrum in VASP, 4 runs (100 atoms): 454 to 783 s each on 16 vCPUs (AMD EPYC, Intel Xeon).", "r²SCAN response to a field in VASP, with no result, 2 runs: 91 to 4,175 s each on 16 vCPUs (AMD EPYC).", "r²SCAN response to a field in VASP, with no result as it stopped with an error: 5,153 s on 16 vCPUs (Intel Xeon)."]}